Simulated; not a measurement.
{"formula": "Sr8Bi4OF2", "space_group": "I4/mmm", "property": "orbital make-up of the electronic states", "method": {"name": "r²SCAN+rVV10, with Löwdin's projections of the states", "program": "our DFT code", "known_error": "In our tests on 61 crystals, our DFT code and VASP agreed within 0.05 eV on a centre and 1 point on a share nine times in ten, but another choice of orbitals often changes a share by 10 to 60% of itself, and typically moves a centre by 0.1 eV, or by 0.3 for an early metal's d and 0.7 for a metal's p."}, "notes": ["Our DFT code projects the states on free atoms' orbitals, made orthogonal by Löwdin's method, and our own script averages over energy, so counts and shares are approximate.", "A shell's centre is the mean energy of the middle 80% of its filled states, over all its element's atoms, and its marks are the means around their 10% and 90% points. Its count includes its share of the bonds, so a formally empty shell has one too.", "What a shell has below the lowest energy that is counted, as in the 2s bands of N, O and F, is left out, so its count can be short.", "Energies are from the valence-band top, and states are counted down to −12 eV, or −17 for Bi 6s. A shell may have gaps between its marks, so its centre is a mean and needn't be a level. Weight in a distant band can pull a mark far out, and the centre too.", "The shares of the highest filled and the lowest empty state are means over any states that are degenerate with them. Those within 0.3 eV can differ, since a flatter band nearby can outweigh that state.", "The rest of the states lies in shells that aren't named, such as most elements' outer s, or in no orbital, as between the atoms. Most metals' empty p shells aren't projected on, so their neighbours' counts and shares take in part of that weight.", "The empty d shell of Sr is projected on for the shares, and not for the counts.", "The d shell of Sr is wide enough to take in part of the neighbours' states, so its weight in the filled states can be too high.", "These states are calculated without spin–orbit coupling, which would split Bi 6p.", "The remaining notes are on the crystal's structure and ground state.", "Without spin–orbit coupling, the gap in r²SCAN+rVV10 of a compound of Pb, Bi or Po can be far wider than the real one, as it is in PbTe and Bi₂Te₃.", "With spin–orbit coupling a gap in r²SCAN+rVV10 is usually too narrow, so it needn't be nearer the real one than the gap without."], "structure": {"cell": {"a": 4.954, "c": 36.17}, "sites": [["Sr", "4c", 0, 0.5, 0], ["Sr", "4d", 0, 0.5, 0.25], ["Sr", "4e", 0, 0, 0.0823], ["Sr", "4e", 0, 0, 0.34], ["Bi", "4e", 0, 0, 0.1778], ["Bi", "4e", 0, 0, 0.4328], ["O", "2a", 0, 0, 0], ["F", "4e", 0, 0, 0.2711]], "relaxed_in": "r²SCAN+rVV10", "starting_structure": "a calculated one, made by putting other elements into a structure from the Materials Project or the Crystallography Open Database and relaxing it with the learned potential PET-OMat"}, "values": {"filled_shells": {"Bi 6s": {"electrons_per_atom": 1.8, "centre_eV": -9.79, "lower_mark_eV": -9.9, "upper_mark_eV": -9.6}, "Bi 6p": {"electrons_per_atom": 5.0, "centre_eV": -1.21, "lower_mark_eV": -2.1, "upper_mark_eV": -0.6}, "O 2p": {"electrons_per_atom": 5.4, "centre_eV": -3.23, "lower_mark_eV": -3.7, "upper_mark_eV": -2.4}, "F 2p": {"electrons_per_atom": 5.8, "centre_eV": -7.19, "lower_mark_eV": -7.4, "upper_mark_eV": -7.0}}, "shares_within_0.3_eV_of_the_valence_band_top_percent": {"Bi 6p": 82, "Sr 4d": 14, "O 2p": 1, "the rest": 3}, "shares_within_0.3_eV_of_the_conduction_band_bottom_percent": {"Sr 4d": 95, "Bi 6p": 2, "the rest": 3}, "shares_of_the_highest_filled_state_percent": {"Bi 6p": 86, "Sr 4d": 11, "O 2p": 1, "the rest": 2}, "shares_of_the_lowest_empty_state_percent": {"Sr 4d": 95, "the rest": 5}}, "ground_state": {"method": "r²SCAN+rVV10", "program": "our DFT code", "energy_above_hull_meV_per_atom": 18, "magnetic_order": "none"}, "run_times": {"this_property": ["Our DFT code, r²SCAN+rVV10 single point with density of states, 2 runs (15 atoms, 5×5×5 k-mesh, 12×12×12 k-mesh for the density of states): 54 to 58 s each on 16 vCPUs (AMD EPYC).", "Of these, the runs added for the analysis of the shells (methods run: r²SCAN+rVV10) used 14 vCPU-minutes.", "Of these, the runs added for the analysis of the band edges (methods run: r²SCAN+rVV10) used 15 vCPU-minutes.", "A calculation may also rest on runs that weren't added for it."]}}